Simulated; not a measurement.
{"film": "amorphous ZrO₂", "guest": "Co", "charge": "+2", "method": "Plane-wave PAW DFT in our DFT code, at Γ, in fixed periodic cells with one added atom of the guest. Many starts were proposed by a learned potential, and r²SCAN found every structure here, with a cutoff of 330 eV, coarse grids and a held total spin. Energies are single points at those structures, with a free spin and the program's search for lower electronic states, in r²SCAN, r²SCAN+rVV10 and PBEsol at 570 eV, and in HSE06 and DD-PBE0 at 510 eV. (The cutoffs are smooth, and the program's warnings quote their upper ends, 10% higher.) Another method may prefer another site, spin or path than r²SCAN's. DD-PBE0 is PBE0 with 1/ε∞ of exact exchange, here 0.22. A full shell with a wide gap was tested for a magnetic state only in r²SCAN. There is no spin–orbit coupling, and no thermal or zero-point term. A cell's highest filled and lowest empty Kohn–Sham levels are given where they lie at the guest, shifted for its images, which can put them outside the gap.", "cells": "The film is modelled by 6 periodic cells, with no surface, which were chosen from 12 for a low energy and a wide gap. First the learned potential PET-MAD-S 1.6 quenched them from the melt at a median rate of about 70 K/ps, with springs to keep hot anions from pairing. r²SCAN, in an earlier build of our DFT code, then aged each by keeping whichever of over 100 local disturbances lowered it, and r²SCAN+rVV10 relaxed it to zero stress. This record uses 3 of them.", "check_against_measurements": "This film and charge haven't been checked. In the method's main check, which it missed, singly charged ions' barriers in SiO₂ and As₂Se₃ were about a quarter too low. Six looser comparisons were from 56% too low to 31% too high, and four disputed or doubtful measurements were missed by factors of 2 to 9.", "known_errors": "Cells' barriers scatter by a median 21% of their mean. A missed chain leaves a barrier too high, and a missed site too low. Searched twice as hard from another seed, 11 barriers under 2.8 eV moved by a mean of 7% (37% at worst). Higher ones are usually too high: 11 moved by a mean of 12% (39% at worst), mostly downwards. The RPA, at r²SCAN's structures, differed from 113 full shells' barriers by a mean of 4%, and VASP's r²SCAN from 14 barriers by 1%. In cells four times as large, 9 barriers at charge +1 moved by a mean of 1.4%, and 3 other saddles weren't found again. Real films have rarer and deeper traps, and other defects, than a few small cells do.", "film_alone": {"atoms_in_a_cell": {"O": 72, "Zr": 36}, "density_g_per_cm3": 5.51, "r²SCAN_permittivity_at_Γ_as_a_median_of_three_cells": {"static": 21.48, "optical": 4.61}, "gap_at_Γ_eV": {"r²SCAN": 4.1, "r²SCAN+rVV10": 4.09, "PBEsol": 3.59, "HSE06": 5.17, "DD-PBE0": 5.66}}, "definitions": "A cell's barrier is the highest top on the lowest chain of hops found that takes the guest from its lowest site to a site at least 10 Å away, and counts from the lowest site. The search, in r²SCAN, pulled the guest from the low sites in many directions, ran elastic bands between some of them, converged the saddles that mattered, and relaxed to both sides of each. The other methods were run only at the first site and r²SCAN's one or two highest tops, so they can miss their own highest. It's that atom's own barrier, with no field and no other defect. The charge is the whole cell's, and the barrier has no correction for its images. The film's strain energy is that of its atoms as they stand, with the guest taken away, over the untouched film. Its lasting change compares the last site with the first, each emptied and relaxed. Two of the film's atoms count as bonded up to 0.33 Å over their covalent radii's sum, unless both are Si, Ge, B or P and they share two or more N, O or C neighbours. A bond is listed as broken or made only if their distance also changes by over 0.5 Å, and a metal's contacts with metals, Si or Ge aren't listed.", "this_charge's_mean_energy_over_the_stablest_at_mid-gap_eV": {"r²SCAN": 0.0, "HSE06": 0.0}, "mean_barrier_eV": {"r²SCAN": 2.91, "r²SCAN+rVV10": 2.93, "PBEsol": 2.39, "HSE06": 2.91, "DD-PBE0": 2.9}, "methods_spread_percent_of_r²SCAN's": 19, "methods_agree_on_the_cells'_order": false, "rates": {"about": "log₁₀ of the rate a second of such a move, from each method's mean barrier, with an assumed prefactor of 10¹³ a second, no field, and the film and the charge unchanged. An error of 0.2 eV is 1.5 powers of ten at 400 °C.", "100 °C": {"r²SCAN": -26.3, "r²SCAN+rVV10": -26.6, "PBEsol": -19.3, "HSE06": -26.3, "DD-PBE0": -26.2, "r²SCAN's_slowest_and_fastest_cells": [-30.4, -23.5]}, "400 °C": {"r²SCAN": -8.8, "r²SCAN+rVV10": -8.9, "PBEsol": -4.9, "HSE06": -8.8, "DD-PBE0": -8.7, "r²SCAN's_slowest_and_fastest_cells": [-11.1, -7.2]}}, "by_cell": {"cell 1": {"search": "5 paths that a learned potential proposed, 306 pulls and 29 bands met 94 sites and 25 converged saddles, in 10,006 force calls, of which the last 4,080 gained little or nothing.", "barrier_eV": {"r²SCAN": 2.7, "r²SCAN+rVV10": 2.72, "PBEsol": 2.3, "HSE06": 2.72, "DD-PBE0": 2.72}, "r²SCAN": {"lowest_site": {"film's_bonds_changed": "none", "neighbours_Å": "O 1.94, O 1.99, O 2.02, O 2.10, O 2.36", "guest's_Bader_charge_e": 1.32, "cell's_moment_μB": 3.0, "guest's_Hirshfeld_moment_μB": 2.6, "highest_filled_level": {"over_the_film's_valence_edge_eV": 0.87, "share_on_the_guest": 0.79}, "lowest_empty_level": {"over_the_film's_valence_edge_eV": 2.77, "share_on_the_guest": 0.78}, "film's_strain_energy_eV": 1.82, "atoms_within_3.6_Å_of_the_guest_xyz": "O -0.46 1.70 -0.81; O -1.27 -1.53 -0.15; O 1.46 -1.20 0.70; O -1.27 0.64 1.54; O -0.01 -0.28 -2.34; O 2.26 1.18 1.19; Zr -2.21 -1.26 1.80; Zr 0.26 -3.12 0.15; Zr 3.15 -0.24 -0.12; Zr -2.01 0.50 -2.42; Zr -1.75 2.60 0.58; O 2.54 1.49 -1.40; O -3.00 1.29 -0.70; O 0.94 -2.80 -1.80; Zr 2.16 -0.26 2.76; Zr 1.06 3.10 -1.28"}, "highest_top": {"distance_from_the_lowest_site_Å": 6.3, "film's_bonds_changed_since_then": {"broken": {"Zr–O": 5}, "made": {"Zr–O": 5}}, "neighbours_Å": "O 1.85, O 1.90, O 1.98, O 2.04, O 2.09", "guest's_Bader_charge_e": 1.32, "cell's_moment_μB": 3.0, "guest's_Hirshfeld_moment_μB": 2.52, "highest_filled_level": {"over_the_film's_valence_edge_eV": 1.0, "share_on_the_guest": 0.45}, "lowest_empty_level": {"over_the_film's_valence_edge_eV": 2.65, "share_on_the_guest": 0.73}, "film's_strain_energy_eV": 4.42, "atoms_within_3.6_Å_of_the_guest_xyz": "O -1.82 0.22 0.20; O 0.27 -1.80 0.54; O 1.80 -0.06 -0.83; O -0.18 1.72 -1.09; O 0.65 1.34 1.46; Zr -1.55 2.11 0.98; Zr 0.92 0.19 -2.64; Zr 2.65 0.92 0.79; Zr 1.76 -2.54 -0.59; O 1.01 -1.89 -2.50; Zr -2.94 -0.99 1.30; O -1.73 -1.62 -2.47; O -0.73 0.83 -3.40"}, "hops": [{"top_eV": 1.72, "neighbours_at_the_top_Å": "O 1.89, O 1.96, O 2.02, O 2.21, O 2.46", "next_site_eV": 1.54, "neighbours_there_Å": "O 1.94, O 1.98, O 2.15, O 2.16, O 2.16, O 2.51, Zr 2.72", "guest_moves_Å": 2.7, "film's_largest_move_Å": 0.7, "lesser_sites_passed": 1}, {"top_eV": 2.29, "neighbours_at_the_top_Å": "O 1.94, O 1.95, O 1.97, O 2.09, O 2.51", "next_site_eV": 2.08, "neighbours_there_Å": "O 1.92, O 1.93, O 1.97, O 2.03, O 2.20", "guest_moves_Å": 1.9, "film's_largest_move_Å": 1.2, "lesser_sites_passed": 1}, {"top_eV": 2.64, "neighbours_at_the_top_Å": "O 1.85, O 1.86, O 1.90, O 2.12", "next_site_eV": 2.03, "neighbours_there_Å": "O 1.89, O 2.01, O 2.06, O 2.13, O 2.24", "guest_moves_Å": 1.7, "film's_largest_move_Å": 1.4, "lesser_sites_passed": 2}, {"top_eV": 2.7, "neighbours_at_the_top_Å": "O 1.85, O 1.90, O 1.98, O 2.04, O 2.09", "next_site_eV": 1.09, "neighbours_there_Å": "O 1.92, O 1.93, O 2.05, O 2.05, O 2.10", "guest_moves_Å": 2.9, "film's_largest_move_Å": 2.3, "lesser_sites_passed": 2}, {"top_eV": 1.48, "neighbours_at_the_top_Å": "O 1.87, O 1.94, O 1.96, O 2.19", "next_site_eV": 1.01, "neighbours_there_Å": "O 1.93, O 1.97, O 2.02, O 2.03, O 2.16", "guest_moves_Å": 1.5, "film's_largest_move_Å": 0.3}, {"top_eV": 2.16, "top_is": "the highest point of a pull or a band, as no saddle converged", "neighbours_at_the_top_Å": "O 1.95, O 2.03, O 2.17, O 2.27, O 2.30, Zr 2.76", "next_site_eV": 1.59, "neighbours_there_Å": "O 1.98, O 2.00, O 2.01, O 2.02, O 2.42", "guest_moves_Å": 2.8, "film's_largest_move_Å": 0.7}], "film's_bonds_changed_at_the_end": {"broken": {"Zr–O": 1}, "made": {"Zr–O": 1}}, "lasting_change_in_the_film_eV": 0.0}}, "cell 2": {"search": "6 paths that a learned potential proposed, 277 pulls and 13 bands met 91 sites and 30 converged saddles, in 8,837 force calls, of which the last 4,806 gained little or nothing.", "barrier_eV": {"r²SCAN": 3.22, "r²SCAN+rVV10": 3.25, "PBEsol": 2.82, "HSE06": 3.14, "DD-PBE0": 3.14}, "r²SCAN": {"lowest_site": {"film's_bonds_changed": {"broken": {"Zr–O": 1}}, "neighbours_Å": "O 2.00, O 2.08, O 2.10, O 2.10, O 2.13, O 2.37", "guest's_Bader_charge_e": 1.35, "cell's_moment_μB": 3.0, "guest's_Hirshfeld_moment_μB": 2.62, "highest_filled_level": {"over_the_film's_valence_edge_eV": 1.11, "share_on_the_guest": 0.84}, "lowest_empty_level": {"over_the_film's_valence_edge_eV": 3.03, "share_on_the_guest": 0.8}, "film's_strain_energy_eV": 1.92, "atoms_within_3.6_Å_of_the_guest_xyz": "O -1.36 1.46 0.04; O 1.87 0.86 -0.28; O 0.80 -0.23 1.93; O 0.87 -1.72 -0.85; O -1.60 -0.97 1.01; O -0.13 0.51 -2.31; Zr -0.33 -1.56 -2.68; Zr -2.55 0.96 1.62; O 0.10 2.87 -1.36; Zr 2.24 1.27 1.86; Zr 2.97 -0.98 -0.70; Zr 1.70 1.67 -2.20; Zr -0.46 -1.41 2.97; Zr -1.64 2.07 -2.33; O 0.21 -3.05 1.76; O 1.32 3.05 1.31; Zr -0.67 3.48 0.47"}, "highest_top": {"distance_from_the_lowest_site_Å": 4.2, "film's_bonds_changed_since_then": {"broken": {"Zr–O": 3}, "made": {"Zr–O": 3}}, "neighbours_Å": "O 1.92, O 1.93, O 1.95, O 2.29, O 2.43", "guest's_Bader_charge_e": 1.29, "cell's_moment_μB": 3.0, "guest's_Hirshfeld_moment_μB": 2.58, "highest_filled_level": {"over_the_film's_valence_edge_eV": 0.58, "share_on_the_guest": 0.78}, "lowest_empty_level": {"over_the_film's_valence_edge_eV": 2.41, "share_on_the_guest": 0.83}, "film's_strain_energy_eV": 3.83, "atoms_within_3.6_Å_of_the_guest_xyz": "O 0.17 1.91 -0.03; O 1.56 -0.03 -1.14; O -1.24 -0.84 1.25; O -2.12 0.75 -0.44; O 1.55 -0.90 1.65; Zr -0.05 -0.43 2.85; O -0.54 1.57 2.45; O -0.61 -1.76 -2.41; Zr 2.03 2.06 -1.20; Zr -2.29 -0.41 -2.18; Zr -2.55 1.12 1.59; Zr -1.44 2.79 -1.21; Zr 1.42 -1.38 -2.75; Zr -1.20 -2.96 1.18; O -1.48 1.38 -2.81; O 3.22 1.22 0.38; Zr 3.34 -0.91 0.01; O 0.44 -3.52 0.12"}, "hops": [{"top_eV": 2.07, "neighbours_at_the_top_Å": "O 1.82, O 1.95, O 2.02, O 2.32", "next_site_eV": 0.22, "neighbours_there_Å": "O 2.01, O 2.04, O 2.05, O 2.17, O 2.18", "guest_moves_Å": 3.1, "film's_largest_move_Å": 2.9, "lesser_sites_passed": 3}, {"top_eV": 2.05, "neighbours_at_the_top_Å": "O 1.91, O 1.99, O 2.01, O 2.07, O 2.18", "next_site_eV": 1.58, "neighbours_there_Å": "O 1.92, O 1.94, O 1.96, O 2.03", "guest_moves_Å": 2.5, "film's_largest_move_Å": 3.2, "lesser_sites_passed": 3}, {"top_eV": 2.22, "neighbours_at_the_top_Å": "O 1.96, O 1.98, O 2.02, O 2.14, O 2.34", "next_site_eV": 0.96, "neighbours_there_Å": "O 1.91, O 2.03, O 2.08, O 2.14, O 2.24", "guest_moves_Å": 0.4, "film's_largest_move_Å": 2.6, "lesser_sites_passed": 2}, {"top_eV": 3.22, "neighbours_at_the_top_Å": "O 1.92, O 1.93, O 1.95, O 2.29, O 2.43", "next_site_eV": 1.57, "neighbours_there_Å": "O 1.95, O 1.97, O 2.08, O 2.11, O 2.19", "guest_moves_Å": 2.4, "film's_largest_move_Å": 3.2, "lesser_sites_passed": 1}, {"top_eV": 2.63, "neighbours_at_the_top_Å": "O 1.87, O 1.89, O 1.91, O 2.08, O 2.35", "next_site_eV": 1.96, "neighbours_there_Å": "O 1.96, O 2.02, O 2.05, O 2.06, O 2.10, O 2.16", "guest_moves_Å": 3.7, "film's_largest_move_Å": 0.4, "lesser_sites_passed": 3}, {"top_eV": 2.74, "neighbours_at_the_top_Å": "O 1.89, O 1.92, O 2.13, O 2.21, O 2.39, Zr 2.52", "next_site_eV": 0.0, "neighbours_there_Å": "O 2.00, O 2.08, O 2.10, O 2.10, O 2.13, O 2.37", "guest_moves_Å": 3.6, "film's_largest_move_Å": 0.4, "lesser_sites_passed": 1}], "film's_bonds_changed_at_the_end": "none", "lasting_change_in_the_film_eV": 0.0}}, "cell 3": {"search": "12 paths that a learned potential proposed, 573 pulls and 20 bands met 148 sites and 54 converged saddles, in 17,379 force calls, of which the last 5,459 gained little or nothing.", "barrier_eV": {"r²SCAN": 2.81, "r²SCAN+rVV10": 2.83, "PBEsol": 2.06, "HSE06": 2.86, "DD-PBE0": 2.85}, "r²SCAN": {"lowest_site": {"film's_bonds_changed": {"broken": {"Zr–O": 11}, "made": {"Zr–O": 11}}, "neighbours_Å": "O 1.92, O 1.93, O 2.01, O 2.10", "guest's_Bader_charge_e": 1.34, "cell's_moment_μB": 3.0, "guest's_Hirshfeld_moment_μB": 2.61, "highest_filled_level": {"over_the_film's_valence_edge_eV": 0.79, "share_on_the_guest": 0.79}, "lowest_empty_level": {"over_the_film's_valence_edge_eV": 2.97, "share_on_the_guest": 0.84}, "film's_strain_energy_eV": 1.94, "atoms_within_3.6_Å_of_the_guest_xyz": "O 1.08 -1.48 -0.56; O 0.43 -0.33 1.85; O -0.13 1.95 -0.46; O -0.77 -0.32 -1.93; O -2.16 0.58 1.55; Zr -1.96 1.44 -1.55; O -1.52 -2.33 1.35; O 1.82 0.89 -2.34; O 2.62 1.51 0.85; Zr 0.04 -2.35 -2.12; Zr 1.91 2.40 -0.89; Zr -0.71 0.94 3.19; Zr 2.48 0.26 2.51; Zr 0.08 -2.29 2.74"}, "highest_top": {"distance_from_the_lowest_site_Å": 7.4, "film's_bonds_changed_since_then": {"broken": {"Zr–O": 6}, "made": {"Zr–O": 5}}, "neighbours_Å": "O 1.84, O 1.89, O 1.91, O 1.96, Zr 2.54", "guest's_Bader_charge_e": 1.15, "cell's_moment_μB": 3.0, "guest's_Hirshfeld_moment_μB": 2.39, "highest_filled_level": {"over_the_film's_valence_edge_eV": 0.82, "share_on_the_guest": 0.4}, "lowest_empty_level": {"over_the_film's_valence_edge_eV": 2.47, "share_on_the_guest": 0.69}, "film's_strain_energy_eV": 3.17, "atoms_within_3.6_Å_of_the_guest_xyz": "O 0.65 1.55 0.77; O -1.88 0.15 0.02; O -0.06 -1.83 0.56; O 1.50 0.26 -1.23; Zr 1.30 -1.94 -1.01; O -0.53 -1.60 -2.05; Zr -1.53 1.95 1.26; Zr 0.64 2.35 -1.40; Zr -2.03 -1.88 -0.63; O 2.64 -1.41 0.51; O -1.26 0.50 2.78; Zr -0.65 -1.58 2.64; O 1.31 -0.22 2.95; O -1.11 1.98 -2.50; Zr 3.27 0.87 0.22; O -1.00 3.26 -0.32; O -2.43 -2.17 1.39"}, "hops": [{"top_eV": 1.44, "neighbours_at_the_top_Å": "O 1.83, O 1.93, O 2.00, O 2.42", "next_site_eV": 0.91, "neighbours_there_Å": "O 1.97, O 2.00, O 2.01, O 2.23, O 2.26", "guest_moves_Å": 2.9, "film's_largest_move_Å": 0.9, "lesser_sites_passed": 2}, {"top_eV": 2.81, "neighbours_at_the_top_Å": "O 1.84, O 1.89, O 1.91, O 1.96, Zr 2.54", "next_site_eV": 2.34, "neighbours_there_Å": "O 1.83, O 1.94, O 1.96, O 2.02, O 2.15, Zr 2.60, Zr 2.77", "guest_moves_Å": 6.7, "film's_largest_move_Å": 1.0, "lesser_sites_passed": 4}, {"top_eV": 2.64, "neighbours_at_the_top_Å": "O 1.84, O 1.98, O 2.01, O 2.13, O 2.21, O 2.37, Zr 2.66", "next_site_eV": 1.86, "neighbours_there_Å": "O 1.93, O 1.94, O 2.01, O 2.03, O 2.19, Zr 2.63", "guest_moves_Å": 1.0, "film's_largest_move_Å": 1.4, "lesser_sites_passed": 2}, {"top_eV": 2.41, "neighbours_at_the_top_Å": "O 1.83, O 1.83, O 1.89", "next_site_eV": 1.77, "neighbours_there_Å": "O 1.87, O 1.92, O 1.98, O 2.05, O 2.40, Zr 2.65", "guest_moves_Å": 2.2, "film's_largest_move_Å": 0.5}], "film's_bonds_changed_at_the_end": {"broken": {"Zr–O": 6}, "made": {"Zr–O": 5}}, "lasting_change_in_the_film_eV": 0.3}}}, "doubts": ["Some of these results are doubtful; see the notes after them."], "notes_on_the_results": {"doubts": ["At the highest top in cell 1, the state in PBEsol has a moment of about 1 μB, but the structure was found with 3.", "In cell 2 the guest leaves the film damaged, so a lower way probably exists, which may be a collective one."]}, "run_times": ["further relaxations at one charge, in r²SCAN at the searches' cutoff, in our DFT code, 3 runs (109 atoms): 160 to 171 s each on one H100.", "a stretch of the search for hops, in r²SCAN at the searches' cutoff, in our DFT code, 7 runs (109 atoms): 311 to 4,215 s each on one H100.", "searches for saddles and their ends with a learned potential, and not DFT, 6 runs (109 atoms): 468 to 567 s each on one shared H100.", "saddles from proposed paths, in r²SCAN at the searches' cutoff, in our DFT code, 3 runs (109 atoms): 184 to 518 s each on one H100.", "bands that could complete a lower chain, in r²SCAN at the searches' cutoff, in our DFT code, 3 runs (109 atoms): 66 to 155 s each on one H100.", "single points in r²SCAN, with the search for lower states, in our DFT code, 11 runs (108 to 109 atoms): 91 to 1,520 s each on 8 vCPUs (AMD EPYC 9755, Intel Xeon).", "single points in r²SCAN, then r²SCAN+rVV10, then PBEsol, with the search for lower states, in our DFT code, 8 runs (109 atoms): 352 to 1,000 s each on 8 vCPUs (AMD EPYC, AMD EPYC 9755, Intel Xeon).", "single points in HSE06, then DD-PBE0, with the search for lower states, in our DFT code, 8 runs (109 atoms): 33 to 52 s each on one H100.", "relaxations of the film with the guest taken out, in r²SCAN at the searches' cutoff, in our DFT code, 3 runs (108 atoms): 189 to 348 s each on 4 vCPUs (AMD EPYC 9755)."]}